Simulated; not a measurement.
{"formula": "CaSc3Al8", "space_group": "R3m", "property": "optical response and colour of a metal", "method": {"name": "r²SCAN", "program": "dft", "known_error": "In our tests on 21 metals, its reflectance near 633 nm missed the measured one by 4 percentage points in the median, but by 19 to 28 in copper, TiN and AuAl₂, and in an earlier test by 38 in VN."}, "notes": ["The spectrum is that of independent particles, without local fields or spin–orbit coupling. The free electrons' damping isn't calculated, but taken as 0.1 eV. The transitions between bands are smeared by 0.1 eV, and their lifetimes, which would smooth peaks and dips, are left out.", "A reflectance is a flat surface's at normal incidence, and the colour is that of its mirror reflection in daylight. They and ε are means over polarisations. The film is free-standing and has that mean ε, and the sunlight is AM1.5G. The sphere is far smaller than the wavelength, and a value for a range is a mean over photon energy.", "The lowest plasmon is taken as the first energy at which ε₁ rises through zero with an ε₂ under 2, or under 5 if that zero is sharp. The strongest peak of energy loss can lie far higher. Over 8 eV ε₁ often grazes zero, so the plasmon can be many eV wide, and another zero could have counted. Its energy hasn't been tested against measurement."], "values": {"unscreened_plasma_energy_of_free_electrons_eV": 3.58, "least_unscreened_plasma_energy_over_polarisations_eV": 3.32, "polarisation_of_plasmon_and_onset": "across c", "lowest_plasmon_eV": 14.58, "interband_onset_eV": null, "reflectance_percent": {"450 nm": 55, "550 nm": 63, "633 nm": 61, "650 nm": 60}, "permittivity_at_633_nm": {"ε1": 1.5, "ε2": 34}, "interband_ε2": {"0.5 eV": 73, "0.75 eV": 35, "1 eV": 23, "1.25 eV": 24, "1.5 eV": 26, "2 eV": 34, "3 eV": 14, "5 eV": 8.3}, "colour_CIELAB": {"L*": 83, "a*": -3, "b*": 7, "C*": 7}, "sunlight_absorbed_by_an_opaque_piece_percent": 40, "daylight_through_a_10_nm_film_percent": 16, "width_of_hyperbolic_range_eV": 0.0, "absorption_of_a_small_sphere_in_water_um2_per_um3": {"400 to 700 nm": 14, "700 to 1350 nm": 4.8}, "mean_interband_ε2_from_800_to_2500_nm": 32}, "structure": {"cell": {"a": 5.415, "c": 26.525}, "sites": [["Ca", "3a", 0, 0, 0], ["Sc", "3a", 0, 0, 0.1264], ["Sc", "3a", 0, 0, 0.5001], ["Sc", "3a", 0, 0, 0.6237], ["Al", "3a", 0, 0, 0.3124], ["Al", "3a", 0, 0, 0.8126], ["Al", "9b", 0.1658, 0.8342, 0.398], ["Al", "9b", 0.168, 0.832, 0.894]], "relaxed_in": "r²SCAN", "starting_structure": "a calculated one from the Alexandria database"}, "ground_state": {"method": "r²SCAN", "program": "dft", "energy_above_hull_meV_per_atom": 28, "magnetic_order": "none"}, "notes_on_the_results": {"notes": ["The free electrons' plasma energy is 3.58 eV (3.7 across c and 3.3 along c). The plasmon is given for light polarised across c, where the crystal conducts best. That polarisation's ε₁ first rises through zero at 1.08 eV, but with an ε₂ of 23 that is too damped to count as a plasmon. The lowest zero that is sharp, or has little loss, is the plasmon at 14.58 eV.", "Up to 8 eV, the mean ε₂ of the transitions between bands has a local peak of 33 at 2.0 eV. For light polarised across c, the ε₂ of the transitions between bands is already over 1 at 0.3 eV, the lowest energy that is looked at, so no onset is given. A clear window, in which it stays under 1 just above the plasmon, is looked for only where the plasmon lies under 5 eV.", "The absorption of a small sphere of it in water has no strong, clear peak between 0.5 and 5 eV, but rises to 55 μm² per μm³ by 5 eV. The sphere's plasmon needs ε₁ near −3.5 and a small ε₂."]}, "run_times": {"this_property": ["r²SCAN single point with independent-particle optics (12 atoms, 256 k-points, 122 bands, k·p interpolation between the k-points): 65 s on 4 vCPUs (AMD EPYC)."]}}